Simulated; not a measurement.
{"formula": "Rb2AgNp3O12", "space_group": "R-3m", "property": "refractive index and optical absorption", "method": {"name": "r²SCAN by independent particles, moved to HSE06's gap, without excitons, local fields, phonons or spin–orbit coupling", "program": "dft", "known_error": "In our tests on 54 crystals with direct gaps over 1.2 eV, it missed the refractive index measured below the gap by 3% on average, while Abbe numbers were about a quarter too high, and absorption near the edge was often only half the measured."}, "notes": ["If this gap lies between the filled and the empty d levels of Ag, excitations within that shell can absorb light far below it.", "The onsets share the error of HSE06's gap. In our three tests on gaps that end in an empty f level, HSE06 without spin–orbit coupling lay 0 to 1.1 eV above the measured optical gap.", "Coordinates of k are in the reciprocal axes of the conventional cell.", "The remaining notes are on the crystal's structure and ground state.", "Where empty 5f levels set the gap, that in r²SCAN can be far narrower than a hybrid functional's, and we haven't tested it against measurement.", "With spin–orbit coupling a gap in r²SCAN is usually too narrow, so it needn't be nearer the real one than the gap without."], "caution": "Some of these results are doubtful; see the notes after them.", "structure": {"cell": {"a": 8.03, "c": 17.025}, "sites": [["Rb", "6c", 0, 0, 0.3853], ["Ag", "3a", 0, 0, 0], ["Np", "9d", 0.5, 0, 0.5], ["O", "18h", 0.1283, 0.8717, 0.1714], ["O", "18h", 0.1605, 0.8395, 0.9407]], "relaxed_in": "r²SCAN", "starting_structure": "a calculated one from the Alexandria database"}, "values": {"refractive_index_at_long_wavelengths": 2.17, "electronic_permittivity": 4.7, "refractive_index_at_589_nm": 2.33, "refractive_index_at_589_nm_by_polarisation": {"across c": 2.38, "along c": 2.23}, "birefringence_at_long_wavelengths": 0.066, "birefringence_at_589_nm": 0.152, "abbe_number": null, "onset_of_direct_absorption_at_1_per_μm_eV": 2.69, "onset_above_band_gap_eV": 0.16, "onset_of_direct_absorption_at_10_per_μm_eV": 3.27, "direct_absorption_at_589_nm_per_μm": 0, "efficiency_of_an_ideal_solar_cell_0.5_μm_thick_by_direct_absorption_percent": 8.4}, "ground_state": {"method": "r²SCAN", "program": "dft", "energy_above_hull_meV_per_atom": 53, "magnetic_order": "none"}, "notes_on_the_results": {"notes": ["Every transition is moved up by 1.47 eV, which makes the least direct gap 2.61 eV, as in HSE06. The band gap in HSE06 is 2.53 eV, and without phonons nothing is absorbed between the two.", "The transition across r²SCAN's least direct gap, at the zone-boundary point k = (0, 0, 1.5), is forbidden or nearly so: its Kane energy 2|p|²/m is under 0.01 eV. The first transition at that point whose mean Kane energy is 1 eV or more lies 2.15 eV higher.", "Up to 10 eV, the mean ε₂, smoothed by 0.1 eV, has 7 peaks, of which the lowest in energy and the most prominent are 0.93 at 2.8 eV, 6.1 at 4.1 eV, 4.5 at 4.8 eV and 3.5 at 8.7 eV.", "The mean index rises by 0.2007 from 656 to 486 nm, for an Abbe number of 6.6, which doesn't count, since the crystal absorbs at or near those wavelengths.", "Sunlight (AM1.5G) offers 5.8 mA/cm² above the band gap of 2.53 eV, of which a film 500 nm thick on a mirror, with no reflection at its front, absorbs 4.1 by direct transitions. With only the radiative loss of a perfect absorber with that gap, a film's efficiency would be 8.4%. That is as uncertain as the absorption near the edge.", "The shift exceeds the gap that it corrects, so the strength of the absorption near the edge is uncertain. With an empty 5f shell, the real absorption can begin far under HSE06's gap. UO₃'s begins about 1 eV under it (Wei et al., Chem. Sci. 16, 6744, 2025), and uranyl salts absorb from 2.5 eV (Skrodzki et al., Sci. Rep. 8, 11629, 2018), though our HSE06 gives UO₂F₂ a gap of 5.0 eV. If p, d or f levels of Np form a band edge, spin–orbit coupling mixes them, which can brighten a weak or forbidden transition, though not one that parity forbids. r²SCAN misplaces the f levels of Np, so the transitions from or to them are unreliable.", "Spin–orbit coupling, which is left out, narrows the least direct gap by 0.49 eV, and may move the onsets by as much. A solar cell's efficiency could be far from this one."]}, "run_times": {"this_property": ["HSE06 single point with band energies (18 atoms, 4×4×4 k-mesh, bands at 1 k-point): 1.8 min on 16 vCPUs (Intel Xeon).", "r²SCAN single point with independent-particle optics, 2 runs (18 atoms, 4×4×4 k-mesh): 32 s (1 k-point for the optics, 61 empty bands) and 8.7 min (100 empty bands, k·p interpolation between the k-points) on 4 vCPUs (Intel Xeon).", "Together these used 66 vCPU-minutes."]}}